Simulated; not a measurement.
{"series": "Interstitial N, in a stack of monoclinic HfO₂(010) between Mo(110) electrodes with 5.6 more O per nm², by its depth", "what_changes": "its depth", "about": "These values are gathered from the members' own records, and the series may have further members that aren't given here. A pair of members is compared in the methods that have both. The methods disagree on it if two put it in opposite orders, each by more than any stated margin, and it's otherwise too close to tell if one is within that margin. Signs are counted likewise. A percentage is null where the mean size is within the margin. Agreement between methods doesn't show that they're right.", "quantities": [{"quantity": "the formation energy at the electrode's Fermi level, with atoms from their elements, in eV", "methods_and_checks": ["Plane-wave PAW DFT, with waves that fade out about a cutoff of 510 eV and end at 561, a shifted 2×2×1 k-mesh and 0.2 eV of Gaussian smearing, extrapolated to none. The meta-GGA r²SCAN relaxed all the atoms, and so did the screened hybrid HSE06 for a defect that was put over 3.5 Å into the oxide. The other values, with the meta-GGA LAK's and the GGA PBEsol's, are single points on r²SCAN's structures. Each functional's last run had a search for lower electronic states, and a free spin unless a note says otherwise. A hybrid gives the oxide the widest gap of these, and is the least suited to the metal. Against 10 measured barriers for electrons, in stacks with stoichiometric interfaces, HSE06 was 1.34 eV off on average (42% of their size), mostly too low. That failed our check, as it did no better between like cases than predicting no change. Against 8 measured barriers for electrons, in stacks with oxidised interfaces, HSE06 was 0.80 eV off on average (25% of their size), mostly too low. That failed our check, as it did no better between like cases than predicting no change. A defect's shift of the barrier had the measured sign in 9 of 9 cases in HSE06, as a median over sites, though 7 of those medians were under 0.1 eV. No formation energy or size of a shift was checked. The cell is neutral, so any charge on the defect comes from the electrodes, whose Fermi level sets it. Every value is for this cell's 9.4 × 10¹³ defects per cm², with no correction to a lone defect. Inside the oxide that density favours smaller charges, lowers a positive defect's levels and raises a negative one's. No value has vibrations or temperature."], "members": [{"member": "1.2 Å from the electrode's outer plane at interface 1", "note": "In r²SCAN O245 has left its site, 1.4 Å from the electrode's outer plane at interface 1, for a place 2.1 Å away and 1.4 Å from the electrode's outer plane at interface 1. So the values are of the defect together with that rearrangement. The barrier's shift is this form's, and not the defect's in general. In r²SCAN another form, in which no atom has left its site, is 0.66 eV higher, and at this cell's density shifts it by +0.09 eV instead of −0.12.", "HSE06": -1.84, "LAK": -1.62, "r²SCAN": -1.95, "PBEsol": -1.98}, {"member": "10.3 Å from the electrode's outer plane at interface 2, in the monoclinic HfO₂", "note": "Its charge state is −1 in HSE06, LAK and r²SCAN.", "HSE06": 3.49, "LAK": 3.55, "r²SCAN": 3.3}], "agreement": {"margin": 0.05, "all methods": {"on_each_member's_sign": {"agree": 2, "disagree": 0}, "on_each_pair's_order": {"agree": 1, "disagree": 0}}, "LAK against HSE06": {"on_each_member's_sign": {"agree": 2, "disagree": 0}, "on_each_pair's_order": {"agree": 1, "disagree": 0}, "mean_difference": 0.14, "mean_absolute_difference_as_percent_of_the_mean_size": 5.3, "mean_absolute_difference_in_changes_between_members_as_percent_of_their_mean_size": 3.0}, "r²SCAN against HSE06": {"on_each_member's_sign": {"agree": 2, "disagree": 0}, "on_each_pair's_order": {"agree": 1, "disagree": 0}, "mean_difference": -0.15, "mean_absolute_difference_as_percent_of_the_mean_size": 5.6, "mean_absolute_difference_in_changes_between_members_as_percent_of_their_mean_size": 1.5}}}]}